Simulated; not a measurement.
{"formula": "TeSe2O6", "space_group": "P2_1/c", "property": "relaxed structure and formation energy", "method": {"name": "r²SCAN", "program": "our DFT code", "known_error": "On oxides and halides in our tests, it missed measured formation enthalpies by 0.07 eV per atom and volumes by 1% on average. Its competing phases and elements may have used any of our builds. Put on one zero, their energies agreed within 0.13 meV per atom in nine of ten, but about one magnetic run in fifty ended in another state."}, "notes": ["A learned potential took the relaxation's first steps, and DFT finished it. No distortion of lower symmetry was looked for, except any that an order of spins or orbitals brings, so the crystal may be unstable against one.", "The values with spin–orbit coupling rest on a further run, with no atom moved. All the others leave it out. In our tests on six compounds, our DFT code and VASP differed by 0.01 eV per atom on average in the coupling's effect on the formation energy.", "The hull is built from a list of measured and predicted phases of these elements, in the same method. Most of those were relaxed by a learned potential and then loosely by DFT, which in a few left the potential's cell as it was.", "A label such as O1 counts that element's sites, in the structure's order.", "Our list of phases has no other structure of this formula, so none was compared.", "The gap in r²SCAN is typically 20 to 30% too narrow, by our tests.", "With spin–orbit coupling a gap in r²SCAN is usually too narrow, so it needn't be nearer the real one than the gap without."], "structure": {"cell": {"a": 4.93, "b": 8.901, "c": 7.157, "beta": 109.36}, "sites": [["Te", "2a", 0, 0, 0], ["Se", "4e", 0.3584, 0.1459, 0.6765], ["O", "4e", 0.0958, 0.0486, 0.7306], ["O", "4e", 0.2504, 0.1723, 0.1893], ["O", "4e", 0.37, 0.6478, 0.5986]], "relaxed_in": "r²SCAN", "before_relaxation": {"source": "a calculated one from the Open Quantum Materials Database", "space_group": "P2_1/c", "cell": {"a": 4.801, "b": 8.862, "c": 6.834, "beta": 106.88}, "sites": [["Te", "2a", 0, 0, 0], ["Se", "4e", 0.3782, 0.154, 0.6707], ["O", "4e", 0.1052, 0.0455, 0.7165], ["O", "4e", 0.2537, 0.1659, 0.2024], ["O", "4e", 0.3597, 0.6562, 0.5904]]}}, "values": {"formation_energy_eV_per_atom": -0.763, "energy_above_hull_meV_per_atom": 72, "cohesive_energy_eV_per_atom": 3.47, "band_gap_eV": 2.19, "gap_is_direct": false, "least_direct_gap_eV": 2.31, "density_g_per_cm3": 4.28, "volume_Å3_per_atom": 16.46, "magnetic_order": "none", "formation_energy_with_spin_orbit_eV_per_atom": -0.752, "band_gap_with_spin_orbit_eV": 2.06, "least_direct_gap_with_spin_orbit_eV": 2.18, "dimensions_of_bonding": 3, "is_polar": false, "nearest_neighbours_Å": {"Se–O": 1.71, "Te–O": 2.15}, "neighbours": {"Te": "6 O (2 at 2.15 and 4 at 2.17 Å) [TeO₆ octahedron, angles 80 to 100°]", "Se": "3 O (1 at 1.71 and 2 at 1.72 Å) [SeO₃ trigonal pyramid]", "O1": "1 Se at 1.71 Å and 1 Te at 2.17 Å (Se–O–Te 135°)", "O2": "1 Se at 1.72 Å and 1 Te at 2.15 Å (Se–O–Te 140°)", "O3": "1 Se at 1.72 Å and 1 Te at 2.17 Å (Se–O–Te 128°)"}, "lowest_mixture_of_other_formulas": [{"formula": "TeSeO4", "space_group": "Ima2", "share_of_atoms": 0.667, "formation_energy_eV_per_atom": -0.9, "structure_is_from": "the Materials Project"}, {"formula": "SeO2", "space_group": "P4_2/mbc", "share_of_atoms": 0.333, "formation_energy_eV_per_atom": -0.705, "structure_is_from": "the Materials Project"}], "energy_above_that_mixture_meV_per_atom": 72}, "notes_on_the_results": {"notes": ["Through its 6 O, Te shares corners with 6 Se. Through its 3 O, Se shares corners with 3 Te.", "The formation energy is relative to trigonal Te, trigonal Se and O₂ molecules.", "The relaxed crystal is itself among the listed phases, one from OQMD.", "No moments survive from a start with parallel spins.", "The band gap is indirect, from a point near k = (0.22, 0, −0.47) to the zone-boundary point k = (0.5, 0, 0). The least direct gap lies at the zone-boundary point k = (0.5, 0, 0). Here k is in the reciprocal axes of the conventional cell."]}, "run_times": {"relaxation_and_ground_state": ["The learned potential PET-MAD, first guess at the structure, which DFT may not use (18 atoms): 19 s on 4 vCPUs (Intel Xeon).", "Our DFT code, r²SCAN single point, 3 runs (18 atoms): from 14 s (24 k-points) to 25 s (40 k-points, spin-polarised) on 4 vCPUs (Intel Xeon), summing to 59 s.", "Our DFT code, r²SCAN relaxation (18 atoms, 40 k-points, 7 steps): 13 s on 4 vCPUs (AMD EPYC 9R05).", "Our DFT code, r²SCAN single point with band energies, 2 runs (18 atoms, 40 k-points): 19 s (bands at 26 k-points) and 63 s (bands at 93 k-points) on 4 vCPUs (Intel Xeon).", "Our DFT code, r²SCAN+SOC single point with band energies (18 atoms, 24 k-points, bands at 11 k-points): 20 s on 4 vCPUs (AMD EPYC 9R45).", "Our DFT code, r²SCAN+SOC single point with band energies (18 atoms, 24 k-points, with a search for the band edges over many further k-points): 19 s on 16 vCPUs (Intel Xeon).", "Together these used 18 vCPU-minutes."]}}